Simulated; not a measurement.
{"formula": "NiScS2", "space_group": "P3m1", "property": "relaxed structure and formation energy", "method": {"name": "r²SCAN", "program": "dft", "known_error": "On magnetic metals in our tests, it missed measured formation enthalpies by 0.08 eV per atom and volumes by 2% on average. Its competing phases and elements may have used any of our builds. Put on one zero, their energies agreed within 0.13 meV per atom in nine of ten, but about one magnetic run in fifty ended in another state."}, "notes": ["A learned potential took the relaxation's first steps, and DFT finished it. No distortion of lower symmetry was looked for, except any that an order of spins or orbitals brings, so the crystal may be unstable against one.", "The hull is built from a list of measured and predicted phases of these elements, in the same method. Most of those were relaxed by a learned potential and then loosely by DFT, which in a few left the potential's cell as it was.", "In our tests the cohesive energies of 22 transition metals missed by 0.4 eV per atom on average, and a compound carries its elements' errors in proportion.", "The states at the Fermi level are averaged over about 0.1 eV.", "A label such as S1 counts that element's sites, in the structure's order.", "Our list of phases has no other structure of this formula, so none was compared.", "Without a U, r²SCAN can turn an insulating sulfide or selenide with moments into a metal, as r²SCAN did GaV₄S₈ in our tests, though most such metals had no gap in HSE06 either.", "r²SCAN can give a metal moments that are too large, or that the real one lacks, and can choose the wrong order."], "structure": {"cell": {"a": 3.689, "c": 5.828}, "sites": [["Ni", "1a", 0, 0, 0], ["Sc", "1b", "1/3", "2/3", 0.3758], ["S", "1a", 0, 0, 0.612], ["S", "1c", "2/3", "1/3", 0.1003]], "relaxed_in": "r²SCAN", "before_relaxation": {"source": "a calculated one from the Alexandria database", "space_group": "P3m1", "cell": {"a": 3.679, "c": 5.884}, "sites": [["Ni", "1a", 0, 0, 0], ["Sc", "1b", "1/3", "2/3", 0.3757], ["S", "1a", 0, 0, 0.6138], ["S", "1c", "2/3", "1/3", 0.1004]]}}, "values": {"formation_energy_eV_per_atom": -1.429, "energy_above_hull_meV_per_atom": 80, "cohesive_energy_eV_per_atom": 5.08, "band_gap_eV": 0.0, "states_at_fermi_level_per_eV_per_atom": 0.54, "unenhanced_sommerfeld_coefficient_mJ_per_K2_per_mol_of_atoms": 1.28, "density_g_per_cm3": 4.06, "volume_Å3_per_atom": 17.17, "magnetic_order": "ferromagnetic", "kind_of_order_is_decided_in_this_method": true, "net_moment_μB_per_formula_unit": 0.81, "dimensions_of_bonding": 3, "is_polar": true, "nearest_neighbours_Å": {"Ni–S": 2.21, "Sc–S": 2.54}, "neighbours": {"Ni": "4 S (3 at 2.21 and 1 at 2.26 Å) and 3 Sc at 3.05 Å [NiS₄ tetrahedron, angles 105 to 113°]", "Sc": "6 S (3 at 2.54 and 3 at 2.67 Å), 3 Ni at 3.05 Å and 6 Sc at 3.69 Å [ScS₆ octahedron]", "S1": "1 Ni at 2.26 Å and 3 Sc at 2.54 Å", "S2": "3 Ni at 2.21 Å and 3 Sc at 2.67 Å"}, "shortest_distances_of_other_pairs_Å": {"Ni–Ni": 3.69}, "lowest_mixture_of_other_formulas": [{"formula": "Sc2S3", "space_group": "Fddd", "share_of_atoms": 0.625, "formation_energy_eV_per_atom": -2.197, "structure_is_from": "the Materials Project"}, {"formula": "Ni3S2", "space_group": "R32", "share_of_atoms": 0.312, "formation_energy_eV_per_atom": -0.432, "structure_is_from": "the Materials Project"}, {"formula": "Ni", "share_of_atoms": 0.062}], "energy_above_that_mixture_meV_per_atom": 80}, "notes_on_the_results": {"notes": ["Through its 4 S, Ni shares edges with 3 Sc, and corners with 6 Ni (Ni–S–Ni 113°) and 6 Sc. Through its 6 S, Sc shares edges with 3 Ni and 6 Sc, and corners with 6 Ni.", "The formation energy is relative to ferromagnetic fcc Ni, hcp Sc (ferromagnetic in r²SCAN, unlike the real metal; the moments lower that metal by about 40 meV per Sc atom) and orthorhombic S₈."]}, "run_times": {"relaxation_and_ground_state": ["The learned potential PET-OMat, first guess at the structure, which DFT may not use (4 atoms): 11 s on 4 vCPUs (AMD EPYC).", "r²SCAN single point, 11 runs: from 5 s (4 atoms, 288 k-points, spin-polarised, light settings) to 18 s (8 atoms, 144 k-points, spin-polarised, light settings) on 4 vCPUs (AMD EPYC), summing to 96 s.", "r²SCAN single point, 6 runs (spin-polarised): from 12 s (8 atoms, 288 k-points, light settings) to 1.8 min (16 atoms, 1,152 k-points) on 16 vCPUs (AMD EPYC), summing to 3.4 min.", "r²SCAN relaxation (4 atoms, 700 k-points, spin-polarised, 6 steps): 25 s on 4 vCPUs (AMD EPYC).", "r²SCAN relaxation, 4 runs (spin-polarised): from 13 s (8 atoms, 400 k-points, 5 steps) to 41 s (16 atoms, 140 k-points, 6 steps) on 16 vCPUs (AMD EPYC), summing to 1.8 min.", "r²SCAN single point (16 atoms, 144 k-points, spin-polarised, light settings): 34 s on 16 vCPUs (AMD EPYC).", "r²SCAN single point with band energies (4 atoms, 4,608 k-points, bands at 375 k-points, spin-polarised): 22 s on 16 vCPUs (AMD EPYC).", "Together these used 1.8 vCPU-hours."]}}